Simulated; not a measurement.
{"material": "amorphous SiO₂/largely crystalline HfO₂ with an oxide layer of 75% Ac and 25% Ga", "family": "dipole layers between amorphous silica and largely crystalline hafnia", "design": {"dopant": "Ac", "codopant": "Ga", "share": 25}, "added_cations_1e14_per_cm2": {"Ac": 5.44, "Ga": 1.81}, "method": "Learned potentials made this structure. NEP89 quenched the two films, and PET-MAD relaxed them, and then, with every mass set to 25 u, melted the middle of the stack at 5000 K, held it at 3200 K for 4.5 ps, cooled it to 1400 K in 9 ps and then to 100 K, and relaxed it. r²SCAN at 500 eV (PAW, Γ point, dipole correction) then relaxed it for up to 12 steps, towards 0.12 eV/Å. Atoms tagged 0 stayed where the potentials put them, and those tagged 2 moved as one body. The undoped stacks' and crystalline oxides' values were calculated beforehand in the DFT code, with the same PAW files. A threshold shift is the vacuum step of a blank, which is the same stack with a layer of HfO₂, less this stack's.", "check_against_measurements": "This method missed its check: for six elements, differences between mean shifts were 0.32 V off, where 0.25 was allowed and predicting no change gives 0.44. That supports a large change's direction, and not its size. The other quantities are unchecked. No measured shift was compared for Ac. No measured shift was compared for Ga.", "limits": "There is no silicon channel, gate metal or fixed charge, and the layer was put at the interface by hand. The potentials have no explicit long-range electrostatics. PET-MAD's energies favour large dipoles more than r²SCAN's do, so it probably exaggerates differences between layers. The slab's free faces can set its gap. The melt's height is fixed by an assumed volume for each oxide, which the added thickness mostly repeats.", "note": "This is one small glass. Its step scatters from glass to glass by 0.6 to 1.2 V, depending on the layer, so only the mean of many is a prediction. A state's shares are as the DFT code divides it among the atoms, and another division would give other shares.", "zero_of_the_shifts": "The blank only adds HfO₂ to HfO₂, which should shift nothing, yet its vacuum step lies 0.26 ± 0.05 V from that of the stack with no layer, for an unknown cause. So the zero of these shifts is unsure by about that much, and those from the blank were mostly more negative than the measured ones.", "threshold_shift_of_all_cells_V": {"mean": -0.491, "standard_error": 0.072, "cells": 126, "mean_from_the_stack_with_no_layer": -0.238}, "r2SCAN": {"vacuum_step_hafnia_less_silica_eV": 0.485, "slab_gap_eV": 3.549, "highest_filled_state_shares": {"O": 0.95, "Si": 0.0, "Hf": 0.05, "Ac": 0.01, "Ga": 0.0}, "lowest_empty_state_shares": {"O": 0.62, "Si": 0.2, "Hf": 0.02, "Ac": 0.04, "Ga": 0.12}, "threshold_shift_V": -0.939, "largest_force_left_eV_per_angstrom": 0.681, "dopants": {"Ac": {"effective_coordination_number": 5.71, "oxygen_bond_angstrom": 2.54, "share_of_its_oxygens_on_Si": 0.42, "share_of_its_oxygens_on_Hf": 0.65}, "Ga": {"effective_coordination_number": 3.76, "oxygen_bond_angstrom": 1.858, "share_of_its_oxygens_on_Si": 0.75, "share_of_its_oxygens_on_Hf": 0.25}}, "Si_O_Si_bridges": 41, "oxygens_on_one_Si": 14, "O_O_bonds": 0}, "structure_from_the_learned_potentials": {"cell_angstrom": [10.5, 10.5, 30.0], "elements": "O O Si Si Si O O O Si O O Si O O Si O Si O Si Si O O O O O Si O Si O O O O Si O Si Si O O Si O O O O Si O O O O O O Si O O Si O O O O O O Si O Si O Si Si O O O Si Si O O O O O O O Hf O O Hf O Hf O Hf Hf O Hf O Hf Hf O O Hf O O O Hf O O O O O O Hf O O Hf O O Hf O O Hf O Hf O Hf O Hf Hf Hf O Hf O Hf O O O Hf O O O O O O O O O Hf O O Hf O O Ac O Ga O O O Ac Ga O Ac O O O Ac O O Ac Ac", "tags": "11100011100110011011101000011110000000100010011110101111001111101011100022111121112122111221121122212221122111211111211112212211121212112211111211111111111111111111", "positions_angstrom": [[4.726, 0.858, 14.16], [9.685, 0.754, 10.817], [2.375, 9.155, 11.862], [5.177, 0.056, 7.072], [10.236, 8.836, 7.458], [8.065, 0.122, 8.771], [2.72, 2.31, 13.196], [2.296, 10.006, 10.455], [6.283, 1.227, 13.647], [1.141, 4.42, 7.851], [4.697, 5.555, 5.891], [1.45, 3.319, 13.223], [9.64, 3.457, 10.302], [2.021, 5.082, 5.487], [1.091, 3.98, 6.285], [1.397, 7.984, 15.264], [3.104, 0.934, 13.989], [6.965, 6.523, 7.035], [9.129, 10.093, 9.866], [4.811, 4.82, 9.712], [1.19, 6.247, 9.727], [5.476, 10.496, 8.635], [8.208, 6.732, 9.542], [4.266, 1.364, 6.673], [8.49, 2.088, 7.042], [3.159, 6.142, 6.017], [2.283, 10.496, 5.701], [4.981, 0.253, 10.099], [1.897, 4.65, 12.343], [1.401, 2.058, 10.501], [4.58, 6.138, 10.819], [9.384, 10.019, 6.662], [2.674, 8.983, 6.215], [4.204, 9.258, 6.792], [2.622, 1.268, 6.685], [8.585, 3.684, 6.698], [8.774, 4.814, 7.879], [2.877, 6.382, 7.604], [2.377, 1.012, 9.835], [6.706, 0.15, 6.466], [2.934, 7.616, 5.333], [1.292, 8.655, 7.047], [3.336, 6.547, 14.002], [8.154, 0.487, 7.193], [1.854, 2.555, 6.107], [8.291, 9.041, 10.798], [3.245, 4.521, 9.418], [7.65, 4.287, 12.718], [3.941, 1.443, 10.205], [9.471, 7.399, 7.265], [6.213, 3.766, 12.217], [7.084, 4.106, 6.108], [5.888, 7.925, 9.586], [10.352, 2.242, 10.98], [5.259, 9.708, 11.201], [4.958, 4.368, 13.069], [10.009, 3.853, 5.852], [5.543, 4.683, 8.255], [2.392, 0.989, 15.414], [6.566, 7.545, 11.851], [7.312, 7.822, 10.376], [3.579, 8.071, 11.706], [2.842, 7.084, 15.43], [2.164, 1.002, 8.245], [5.036, 7.819, 11.045], [2.068, 5.464, 8.668], [0.071, 2.654, 12.573], [2.632, 10.176, 13.082], [1.053, 8.313, 12.167], [8.352, 6.4, 7.897], [6.032, 5.204, 6.781], [10.206, 9.215, 9.038], [9.33, 3.192, 23.022], [1.824, 10.052, 22.403], [5.028, 7.693, 19.063], [9.54, 5.614, 16.05], [7.856, 3.925, 17.806], [4.964, 5.584, 21.792], [3.266, 8.452, 22.852], [4.438, 2.134, 17.467], [4.841, 2.777, 19.994], [1.07, 6.729, 20.437], [9.908, 8.536, 24.667], [5.823, 3.638, 21.573], [1.854, 1.457, 24.328], [3.035, 1.416, 22.665], [8.572, 8.785, 19.024], [2.264, 4.997, 20.69], [8.663, 4.932, 19.477], [4.083, 3.234, 22.818], [8.641, 1.273, 22.818], [0.501, 10.406, 20.703], [10.336, 8.462, 20.357], [6.765, 4.608, 23.563], [5.889, 10.229, 21.724], [9.91, 3.282, 19.176], [9.72, 6.886, 22.781], [7.167, 7.599, 24.593], [5.892, 6.472, 23.642], [1.882, 7.416, 18.574], [9.835, 10.027, 22.527], [1.459, 3.408, 22.529], [1.935, 8.504, 24.482], [6.674, 1.725, 21.932], [9.56, 0.147, 18.93], [0.581, 6.778, 24.242], [1.678, 6.668, 22.543], [9.976, 1.571, 21.184], [6.109, 6.903, 20.522], [6.122, 5.071, 19.521], [1.847, 4.883, 24.551], [8.834, 1.915, 18.248], [3.965, 7.855, 16.271], [7.218, 9.044, 20.656], [3.434, 1.331, 19.115], [2.036, 2.836, 18.622], [8.674, 5.096, 22.783], [2.172, 1.635, 20.859], [1.01, 3.393, 20.456], [9.311, 7.084, 13.094], [3.303, 8.716, 19.03], [2.978, 5.029, 22.843], [0.466, 3.24, 24.223], [6.813, 7.97, 15.046], [8.337, 8.395, 23.188], [9.85, 1.275, 24.51], [7.886, 8.577, 13.648], [10.114, 5.074, 21.087], [10.439, 5.847, 18.827], [7.334, 10.189, 23.186], [5.84, 3.452, 18.252], [9.871, 5.066, 24.563], [7.184, 9.092, 17.683], [5.351, 8.244, 22.405], [7.404, 6.752, 22.147], [9.869, 8.324, 17.42], [3.896, 6.619, 23.903], [4.262, 10.376, 23.09], [2.164, 5.876, 16.318], [2.798, 8.084, 20.909], [0.344, 6.625, 17.073], [1.781, 10.316, 19.098], [7.872, 6.842, 19.271], [0.642, 10.125, 24.116], [4.408, 10.455, 20.344], [9.577, 9.382, 14.488], [5.785, 0.114, 16.584], [6.179, 2.105, 12.294], [0.216, 8.122, 13.786], [3.825, 10.216, 17.788], [9.639, 1.74, 16.486], [7.758, 4.138, 21.123], [8.858, 3.652, 14.972], [3.596, 5.451, 12.591], [0.948, 3.688, 14.688], [10.079, 5.582, 11.249], [5.013, 4.63, 16.872], [5.789, 3.924, 10.622], [6.889, 1.584, 18.202], [6.111, 6.808, 16.954], [6.939, 1.962, 14.916], [7.014, 10.332, 13.359], [2.788, 3.552, 16.434], [0.592, 10.252, 16.623]]}, "structure_after_r2SCAN": {"cell_angstrom": [10.5, 10.5, 30.0], "elements": "O O Si Si Si O O O Si O O Si O O Si O Si O Si Si O O O O O Si O Si O O O O Si O Si Si O O Si O O O O Si O O O O O O Si O O Si O O O O O O Si O Si O Si Si O O O Si Si O O O O O O O Hf O O Hf O Hf O Hf Hf O Hf O Hf Hf O O Hf O O O Hf O O O O O O Hf O O Hf O O Hf O O Hf O Hf O Hf O Hf Hf Hf O Hf O Hf O O O Hf O O O O O O O O O Hf O O Hf O O Ac O Ga O O O Ac Ga O Ac O O O Ac O O Ac Ac", "tags": "11100011100110011011101000011110000000100010011110101111001111101011100022111121112122111221121122212221122111211111211112212211121212112211111211111111111111111111", "positions_angstrom": [[4.434, 0.168, 13.649], [9.475, 0.493, 10.969], [2.1, 8.692, 11.522], [5.177, 0.056, 7.072], [10.236, 8.836, 7.458], [8.065, 0.122, 8.771], [2.46, 1.852, 13.043], [2.114, 9.582, 10.154], [5.98, 0.499, 13.208], [1.141, 4.42, 7.851], [4.697, 5.555, 5.891], [1.273, 2.949, 13.127], [9.581, 3.048, 9.921], [2.021, 5.082, 5.487], [1.091, 3.98, 6.285], [1.379, 7.434, 14.836], [2.813, 0.396, 13.683], [6.965, 6.523, 7.035], [9.017, 9.939, 9.866], [4.744, 4.58, 9.65], [1.192, 6.223, 9.716], [5.476, 10.496, 8.635], [8.193, 6.607, 9.523], [4.266, 1.364, 6.673], [8.49, 2.088, 7.042], [3.159, 6.142, 6.017], [2.283, 10.496, 5.701], [5.127, 0.225, 10.25], [1.818, 4.297, 12.358], [1.252, 1.605, 10.527], [4.632, 5.735, 10.874], [9.384, 10.019, 6.662], [2.674, 8.983, 6.215], [4.204, 9.258, 6.792], [2.622, 1.268, 6.685], [8.585, 3.684, 6.698], [8.774, 4.814, 7.879], [2.877, 6.382, 7.604], [2.293, 0.657, 9.802], [6.706, 0.15, 6.466], [2.934, 7.616, 5.333], [1.292, 8.655, 7.047], [3.569, 5.996, 13.904], [8.154, 0.487, 7.193], [1.854, 2.555, 6.107], [8.073, 8.878, 10.645], [3.179, 4.404, 9.324], [7.487, 3.415, 12.277], [3.771, 1.083, 10.296], [9.471, 7.399, 7.265], [6.03, 3.033, 11.822], [7.084, 4.106, 6.108], [5.756, 7.549, 9.471], [10.204, 1.945, 10.838], [5.082, 9.321, 10.999], [4.79, 3.521, 12.736], [10.009, 3.853, 5.852], [5.543, 4.683, 8.255], [2.246, 0.342, 15.165], [6.447, 7.255, 11.735], [7.163, 7.609, 10.287], [3.374, 7.665, 11.488], [2.667, 6.394, 15.207], [2.164, 1.002, 8.245], [4.878, 7.573, 10.924], [2.068, 5.464, 8.668], [-0.157, 2.595, 12.357], [2.199, 9.735, 12.754], [0.774, 7.84, 11.83], [8.352, 6.4, 7.897], [6.032, 5.204, 6.781], [10.206, 9.215, 9.038], [9.075, 2.131, 22.706], [1.57, 8.992, 22.087], [4.798, 6.65, 18.782], [9.013, 4.904, 15.775], [7.613, 2.929, 17.443], [4.718, 4.523, 21.466], [3.012, 7.392, 22.536], [4.121, 1.206, 17.202], [4.622, 1.778, 19.685], [0.819, 5.67, 20.102], [9.654, 7.475, 24.35], [5.585, 2.569, 21.301], [1.6, 0.397, 24.012], [2.781, 0.355, 22.349], [8.303, 7.842, 18.718], [1.965, 3.919, 20.338], [8.369, 3.912, 19.157], [3.829, 2.174, 22.502], [8.387, 0.212, 22.501], [0.253, 9.331, 20.403], [10.063, 7.41, 20.046], [6.511, 3.548, 23.246], [5.632, 9.168, 21.419], [9.541, 2.212, 18.945], [9.466, 5.825, 22.465], [6.913, 6.538, 24.277], [5.637, 5.412, 23.325], [1.594, 6.354, 18.257], [9.58, 8.967, 22.211], [1.205, 2.347, 22.212], [1.681, 7.443, 24.166], [6.42, 0.66, 21.612], [9.263, -0.786, 18.669], [0.326, 5.718, 23.926], [1.424, 5.607, 22.227], [9.82, 0.538, 20.941], [5.869, 5.868, 20.217], [5.983, 4.065, 19.183], [1.593, 3.822, 24.235], [8.529, 0.935, 17.848], [3.679, 7.013, 16.305], [6.983, 7.998, 20.377], [3.188, 0.319, 18.835], [1.65, 1.698, 18.35], [8.42, 4.035, 22.467], [1.951, 0.591, 20.562], [0.676, 2.295, 20.169], [9.143, 6.522, 12.853], [3.061, 7.64, 18.63], [2.724, 3.968, 22.526], [0.212, 2.18, 23.906], [6.508, 7.315, 14.817], [8.083, 7.335, 22.872], [9.596, 0.215, 24.194], [7.732, 7.93, 13.544], [9.831, 4.065, 20.74], [10.17, 4.764, 18.423], [7.08, 9.128, 22.87], [5.586, 2.448, 17.924], [9.616, 4.006, 24.247], [6.875, 8.15, 17.428], [5.097, 7.183, 22.088], [7.155, 5.696, 21.838], [9.673, 7.469, 17.135], [3.642, 5.558, 23.587], [4.008, 9.316, 22.774], [1.786, 5.169, 15.829], [2.559, 7.022, 20.564], [-0.011, 5.737, 16.76], [1.531, 9.219, 18.846], [7.646, 5.87, 18.911], [0.388, 9.065, 23.8], [4.192, 9.432, 20.009], [9.411, 8.748, 14.332], [5.391, -0.928, 16.187], [5.955, 1.203, 11.594], [0.074, 7.604, 13.497], [3.448, 9.289, 17.456], [9.404, 0.859, 16.139], [7.499, 3.078, 20.823], [8.629, 2.849, 14.638], [3.607, 4.89, 12.487], [0.711, 3.034, 14.615], [10.029, 5.166, 10.995], [4.765, 3.723, 16.634], [5.562, 3.34, 10.293], [6.593, 0.589, 17.697], [6.036, 5.828, 16.688], [6.57, 1.524, 14.248], [6.81, 9.655, 13.197], [2.492, 2.785, 16.362], [0.507, 9.461, 16.416]]}, "run_times": ["melt and quench of 2 cells with the learned potential PET-MAD, 64 runs (164 atoms): 3,773 to 7,438 s each on 4 vCPUs (AMD EPYC).", "r²SCAN relaxation, 128 runs (164 atoms): 340 to 8,489 s each on 16 vCPUs (AMD EPYC, Intel Xeon).", "HSE06 single point, 4 runs (164 atoms): 819 to 1,460 s each on 16 vCPUs (AMD EPYC)."]}